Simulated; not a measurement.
{"formula": "Tl2CrPuS4", "space_group": "P2/m", "property": "relaxed structure and formation energy", "method": {"name": "r²SCAN", "program": "dft", "known_error": "On compounds of Pa to Cm in our tests, with or without rVV10, it missed over 50 measured formation enthalpies by 0.07 to 0.08 eV per atom and 147 volumes by 2.2% on average."}, "notes": ["A learned potential took the relaxation's first steps, and DFT finished it. No distortion of lower symmetry was looked for, except any that an order of spins or orbitals brings, so the crystal may be unstable against one.", "The values with spin–orbit coupling rest on a further run, with no atom moved and the spins started along c. All the others leave it out. With Pa to Cm we haven't tested the coupling's effect on the formation energy against measurement, and it can differ much between functionals and between programs.", "The hull is built from a list of measured and predicted phases of these elements, in the same method. Most of those were relaxed by a learned potential and then loosely by DFT, which in a few left the potential's cell as it was.", "In our tests the cohesive energies of 22 transition metals missed by 0.4 eV per atom on average, and a compound carries its elements' errors in proportion.", "In our tests the cohesive energies of Th to Cm missed by up to 1 eV per atom.", "Without spin–orbit coupling, which lowers free atoms of Tl, Pb, Bi and Po, the cohesive energy is too high.", "The density takes Pu's mass number as 244.", "The states at the Fermi level are averaged over about 0.1 eV.", "A label such as Tl1 counts that element's sites, in the structure's order.", "Our list of phases has no other structure of this formula, so none was compared.", "A partly filled 5f shell has several states in r²SCAN, and a calculation can end in one that is up to 0.1 eV per atom above the lowest, with another gap and another ranking of the magnetic orders.", "The moments on plutonium are the spins alone, without the orbital moment, which opposes the spin and is usually as large or larger. The real moments on plutonium, and their order, may be quite different, or they may vanish. With five 5f electrons plutonium's real moment is about 1 μB at most, and with six it is zero, so a larger spin here doesn't mean a larger real moment.", "Plutonium has no stable isotope, so this crystal is radioactive.", "Without a U, r²SCAN can turn an insulating sulfide or selenide with moments into a metal, as r²SCAN did GaV₄S₈ in our tests, though most such metals had no gap in HSE06 either.", "r²SCAN can give a metal moments that are too large, or that the real one lacks, and can choose the wrong order."], "caution": "Some of these results are doubtful; see the notes after them.", "values": {"formation_energy_eV_per_atom": -1.12, "energy_above_hull_meV_per_atom": 82, "cohesive_energy_eV_per_atom": 3.96, "band_gap_eV": 0.0, "states_at_fermi_level_per_eV_per_atom": 0.15, "unenhanced_sommerfeld_coefficient_mJ_per_K2_per_mol_of_atoms": 0.35, "density_g_per_cm3": 7.18, "volume_Å3_per_atom": 24.09, "magnetic_order": "ferromagnetic", "kind_of_order_is_decided_in_this_method": true, "net_moment_μB_per_formula_unit": 8.0, "formation_energy_with_spin_orbit_eV_per_atom": -1.081, "band_gap_with_spin_orbit_eV": 0.0, "states_at_fermi_level_with_spin_orbit_per_eV_per_atom": 0.2, "dimensions_of_bonding": 3, "is_polar": false, "nearest_neighbours_Å": {"Cr–S": 2.5, "Pu–S": 2.73, "Tl–S": 3.14}, "neighbours": {"Tl1": "6 S (4 at 3.14 and 2 at 3.15 Å)", "Tl2": "6 S (2 at 3.30 and 4 at 3.34 Å)", "Cr": "6 S (2 at 2.50 and 4 at 2.54 Å) [CrS₆ octahedron, angles 80 to 100°]", "Pu": "6 S (2 at 2.73 and 4 at 2.74 Å) [PuS₆ octahedron, angles 81 to 99°]", "S1": "2 Cr at 2.54 Å, 1 Pu at 2.73 Å and 3 Tl (1 at 3.15 and 2 at 3.34 Å)", "S2": "1 Cr at 2.50 Å, 2 Pu at 2.74 Å and 3 Tl (2 at 3.14 and 1 at 3.30 Å)"}, "shortest_distances_of_other_pairs_Å": {"Tl–Tl": 3.86, "Cr–Pu": 3.86, "Cr–Cr": 3.88, "Pu–Pu": 3.88}, "lowest_mixture_of_other_formulas": [{"formula": "TlCr3S5", "space_group": "C2/m", "share_of_atoms": 0.375, "formation_energy_eV_per_atom": -0.988, "structure_is_from": "the Materials Project"}, {"formula": "TlPuS2", "space_group": "R-3m", "share_of_atoms": 0.333, "formation_energy_eV_per_atom": -1.547, "structure_is_from": "Alexandria"}, {"formula": "Tl3PuS3", "space_group": "P2_1/m", "share_of_atoms": 0.292, "formation_energy_eV_per_atom": -1.084, "structure_is_from": "Alexandria"}], "energy_above_that_mixture_meV_per_atom": 82}, "structure": {"cell": {"a": 6.666, "b": 3.885, "c": 7.76, "beta": 106.43}, "sites": [["Tl", "1a", 0, 0, 0], ["Tl", "1e", 0.5, 0.5, 0], ["Cr", "1f", 0, 0.5, 0.5], ["Pu", "1g", 0.5, 0, 0.5], ["S", "2m", 0.2015, 0, 0.6791], ["S", "2n", 0.2422, 0.5, 0.3058]], "relaxed_in": "r²SCAN", "before_relaxation": {"source": "a calculated one from the Alexandria database", "space_group": "P2/m", "cell": {"a": 6.526, "b": 3.873, "c": 7.836, "beta": 106.13}, "sites": [["Tl", "1a", 0, 0, 0], ["Tl", "1e", 0.5, 0.5, 0], ["Cr", "1f", 0, 0.5, 0.5], ["Pu", "1g", 0.5, 0, 0.5], ["S", "2m", 0.2022, 0, 0.6783], ["S", "2n", 0.2475, 0.5, 0.3086]]}}, "notes_on_the_results": {"notes": ["Through its 6 S, Tl1 shares edges with 6 Tl, 4 Cr and 2 Pu, and corners with 6 Pu. Through its 6 S, Tl2 shares edges with 6 Tl, 2 Cr and 4 Pu, and corners with 6 Cr. Through its 6 S, Cr shares edges with 6 Tl, 2 Cr and 4 Pu, and corners with 6 Tl. Through its 6 S, Pu shares edges with 6 Tl, 4 Cr and 2 Pu, and corners with 6 Tl.", "The formation energy is relative to hcp Tl, antiferromagnetic bcc Cr, distorted δ-Pu (not its usual form, antiferromagnetic in r²SCAN, unlike the real metal) and orthorhombic S₈.", "It has no gap, as the valence and conduction bands overlap, by at least 0.37 eV. r²SCAN puts the filled 5f levels of plutonium too high and the empty ones too low, which can close a gap, and then makes its magnetic order unreliable.", "With spin–orbit coupling it has no gap, as the valence and conduction bands, of both spins together, overlap by at least 0.19 eV. Without it there is none, as they overlap by at least 0.37 eV. The two overlaps come from different k-points, so a change in them needn't all be the coupling's."]}, "run_times": {"relaxation_and_ground_state": ["The learned potential PET-OMat, first guess at the structure, which DFT may not use (8 atoms): 7 s on 4 vCPUs (Intel Xeon).", "r²SCAN single point, 5 runs (8 atoms, spin-polarised): from 67 s (50 k-points) to 9.4 min (168 k-points, light settings) on 4 vCPUs (Intel Xeon), summing to 15 min.", "r²SCAN single point, 11 runs (spin-polarised, light settings): from 33 s (8 atoms, 200 k-points) to 3.5 min (16 atoms, 100 k-points) on 16 vCPUs (Intel Xeon), summing to 12 min.", "r²SCAN relaxation, 6 runs (spin-polarised): from 91 s (8 atoms, 576 k-points, 4 steps) to 23 min (32 atoms, 24 k-points, 15 steps) on 16 vCPUs, summing to 51 min.", "r²SCAN single point with band energies, 5 runs (8 atoms, 576 k-points, spin-polarised): from 77 s (bands at 20 k-points) to 2.2 min (bands at 327 k-points) on 16 vCPUs (Intel Xeon), summing to 8.3 min.", "r²SCAN single point with density of states (8 atoms, 96 k-points, 768-point k-mesh for the density of states, spin-polarised): 46 s on 16 vCPUs (Intel Xeon).", "r²SCAN+SOC single point with density of states (8 atoms, 96 k-points, 768-point k-mesh for the density of states): 3.5 min on 16 vCPUs (Intel Xeon).", "r²SCAN+SOC single point with band energies (8 atoms, 96 k-points, bands at 22 k-points): 85 s on 16 vCPUs (Intel Xeon).", "Together these used 22 vCPU-hours."]}}